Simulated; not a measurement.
{"formula": "GdScS3", "space_group": "Pnma", "property": "formation and cohesive energy", "units": {"formation energy": "eV per atom", "cohesive energy": "eV per atom"}, "notes": ["The measured volume is a single paper's, mostly at room temperature, and other papers' can differ from it by 1 or 2%.", "These energies are for 0 K, without zero-point motion, and without spin–orbit coupling unless their method names it.", "The starting structure is a measured one from the Crystallography Open Database, with 20 atoms in the primitive cell.", "Each ground state has the lowest of a few collinear magnetic orders, which needn't be the real crystal's.", "A method without structure_from relaxed the crystal itself. Its time sums all of its runs on this crystal, with any search of magnetic orders. A method with structure_from starts from that ground state, whose runs its time leaves out, and so does one with relaxed_again_from, which then relaxes the crystal by its own method. Runs on elements and free atoms, which many crystals share, are mostly left out too. Machines differ, so like runs' times can differ severalfold. K-points are counted before symmetry."], "calculated": {"the local density approximation": [{"method": "LDA", "program": "our DFT code", "notes": ["Its PAW files were made for PBE, and in tests two programs' LDA formation energies typically differed by 0.01 eV per atom, and by 0.02 in oxides."], "values": {"formation energy": -2.12}, "volume_above_measured_percent": -5.4, "magnetic_order": "antiferromagnetic, undecided", "vCPU_hours": 3.2, "longest_run": "Our DFT code, LDA single point (20 atoms, 96 k-points, spin-polarised): 1.7 min on 16 vCPUs (Intel Xeon)", "notes_on_the_results": {"notes": ["Its formation energy is from hcp Gd (space group P6_3/mmc, antiferromagnetic in LDA, unlike the real metal), hcp Sc (space group P6_3/mmc) and orthorhombic S₈ (space group Fddd)."]}}], "GGAs": [{"method": "BLYP", "program": "our DFT code", "values": {"formation energy": -2.086}, "volume_above_measured_percent": 7.6, "magnetic_order": "antiferromagnetic, undecided", "vCPU_hours": 2.6, "longest_run": "Our DFT code, BLYP single point (20 atoms, 90 k-points, spin-polarised): 2.7 min on 16 vCPUs (Intel Xeon)", "notes_on_the_results": {"notes": ["Its formation energy is from hcp Gd (space group P6_3/mmc, antiferromagnetic in BLYP, unlike the real metal), hcp Sc (space group P6_3/mmc) and orthorhombic S₈ (space group Fddd)."]}}, {"method": "PBE", "program": "VASP 6.6.1", "values": {"formation energy": -2.014}, "volume_above_measured_percent": 2.2, "magnetic_order": "antiferromagnetic, undecided", "notes_on_the_results": {"notes": ["Its formation energy is from hcp Gd (space group P6_3/mmc, antiferromagnetic in PBE, unlike the real metal), hcp Sc (space group P6_3/mmc) and orthorhombic S₈ (space group Fddd)."]}}, {"method": "PBE", "program": "our DFT code", "values": {"formation energy": -2.02}, "volume_above_measured_percent": 2.1, "magnetic_order": "antiferromagnetic, undecided", "vCPU_hours": 2.2, "longest_run": "Our DFT code, PBE single point with band energies (20 atoms, 96 k-points, bands at 57 k-points, spin-polarised): 2.2 min on 16 vCPUs (Intel Xeon)", "notes_on_the_results": {"notes": ["Its formation energy is from hcp Gd (space group P6_3/mmc, antiferromagnetic in PBE, unlike the real metal), hcp Sc (space group P6_3/mmc) and orthorhombic S₈ (space group Fddd)."]}}, {"method": "PBEsol", "program": "our DFT code", "values": {"formation energy": -2.071}, "volume_above_measured_percent": -2.5, "magnetic_order": "antiferromagnetic, undecided", "vCPU_hours": 2.2, "longest_run": "Our DFT code, PBEsol single point (40 atoms, 12 k-points, spin-polarised, light settings): 57 s on 16 vCPUs (Intel Xeon)", "notes_on_the_results": {"notes": ["Its formation energy is from hcp Gd (space group P6_3/mmc, antiferromagnetic in PBEsol, unlike the real metal), hcp Sc (space group P6_3/mmc) and orthorhombic S₈ (space group Fddd)."]}}, {"method": "PBEsol", "program": "VASP 6.6.1", "values": {"formation energy": -2.066}, "volume_above_measured_percent": -2.4, "magnetic_order": "antiferromagnetic, undecided", "notes_on_the_results": {"notes": ["Its formation energy is from hcp Gd (space group P6_3/mmc, antiferromagnetic in PBEsol, unlike the real metal), hcp Sc (space group P6_3/mmc) and orthorhombic S₈ (space group Fddd)."]}}, {"method": "revPBE", "program": "our DFT code", "values": {"formation energy": -1.943}, "volume_above_measured_percent": 4.7, "magnetic_order": "antiferromagnetic, undecided", "vCPU_hours": 2.0, "longest_run": "Our DFT code, revPBE single point (40 atoms, 8 k-points, spin-polarised, light settings): 60 s on 4 vCPUs (Intel Xeon)", "notes_on_the_results": {"notes": ["Its formation energy is from ferromagnetic hcp Gd (space group P6_3/mmc), hcp Sc (space group P6_3/mmc, ferromagnetic in revPBE, unlike the real metal) and orthorhombic S₈ (space group Fddd)."]}}, {"method": "RPBE", "program": "our DFT code", "values": {"formation energy": -1.93}, "volume_above_measured_percent": 5.7, "magnetic_order": "antiferromagnetic, undecided", "vCPU_hours": 2.0, "longest_run": "Our DFT code, RPBE single point (20 atoms, 90 k-points, spin-polarised): 1.8 min on 16 vCPUs (Intel Xeon)", "notes_on_the_results": {"notes": ["Its formation energy is from ferromagnetic hcp Gd (space group P6_3/mmc), hcp Sc (space group P6_3/mmc, ferromagnetic in RPBE, unlike the real metal) and orthorhombic S₈ (space group Fddd)."]}}], "GGAs with dispersion forces": [{"method": "BEEF-vdW", "program": "VASP 6.6.1", "values": {"formation energy": -2.061}, "volume_above_measured_percent": 3.7, "magnetic_order": "antiferromagnetic, undecided", "notes_on_the_results": {"notes": ["Its formation energy is from hcp Gd (space group P6_3/mmc, antiferromagnetic in BEEF-vdW, unlike the real metal), hcp Sc (space group P6_3/mmc, ferromagnetic in BEEF-vdW, unlike the real metal) and orthorhombic S₈ (space group Fddd)."]}}, {"method": "optB86b-vdW", "program": "VASP 6.6.1", "values": {"formation energy": -2.145}, "volume_above_measured_percent": -0.3, "magnetic_order": "antiferromagnetic, undecided", "notes_on_the_results": {"notes": ["Its formation energy is from hcp Gd (space group P6_3/mmc, antiferromagnetic in optB86b-vdW, unlike the real metal), hcp Sc (space group P6_3/mmc) and orthorhombic S₈ (space group Fddd)."]}}, {"method": "optB88-vdW", "program": "VASP 6.6.1", "values": {"formation energy": -2.192}, "volume_above_measured_percent": 1.3, "magnetic_order": "antiferromagnetic, undecided", "notes_on_the_results": {"notes": ["Its formation energy is from hcp Gd (space group P6_3/mmc, antiferromagnetic in optB88-vdW, unlike the real metal), hcp Sc (space group P6_3/mmc) and orthorhombic S₈ (space group Fddd)."]}}, {"method": "PBE+D3", "program": "our DFT code", "values": {"formation energy": -2.121}, "volume_above_measured_percent": -2.0, "magnetic_order": "antiferromagnetic, undecided", "vCPU_hours": 2.4, "longest_run": "Our DFT code, PBE+D3 single point with band energies (20 atoms, 96 k-points, bands at 68 k-points, spin-polarised): 2.0 min on 16 vCPUs (Intel Xeon)", "notes_on_the_results": {"notes": ["Its formation energy is from hcp Gd (space group P6_3/mmc, antiferromagnetic in PBE+D3, unlike the real metal), hcp Sc (space group P6_3/mmc) and orthorhombic S₈ (space group Fddd)."]}}, {"method": "rev-vdW-DF2", "program": "VASP 6.6.1", "values": {"formation energy": -2.139}, "volume_above_measured_percent": -0.1, "magnetic_order": "antiferromagnetic, undecided", "notes_on_the_results": {"notes": ["Its formation energy is from hcp Gd (space group P6_3/mmc, antiferromagnetic in rev-vdW-DF2, unlike the real metal), hcp Sc (space group P6_3/mmc) and orthorhombic S₈ (space group Fddd)."]}}, {"method": "revPBE+D3", "program": "our DFT code", "values": {"formation energy": -2.173}, "volume_above_measured_percent": -3.5, "magnetic_order": "antiferromagnetic, undecided", "vCPU_hours": 1.9, "longest_run": "Our DFT code, revPBE+D3 single point (20 atoms, 96 k-points, spin-polarised): 72 s on 4 vCPUs (Intel Xeon)", "notes_on_the_results": {"notes": ["Its formation energy is from hcp Gd (space group P6_3/mmc, antiferromagnetic in revPBE+D3, unlike the real metal), hcp Sc (space group P6_3/mmc) and orthorhombic S₈ (space group Fddd)."]}}, {"method": "rVV10", "program": "VASP 6.6.1", "values": {"formation energy": -2.112}, "volume_above_measured_percent": 2.9, "magnetic_order": "antiferromagnetic, undecided", "notes_on_the_results": {"notes": ["Its formation energy is from hcp Gd (space group P6_3/mmc, antiferromagnetic in rVV10, unlike the real metal), hcp Sc (space group P6_3/mmc) and orthorhombic S₈ (space group Fddd)."]}}, {"method": "vdW-DF-cx", "program": "VASP 6.6.1", "values": {"formation energy": -2.136}, "volume_above_measured_percent": -1.6, "magnetic_order": "antiferromagnetic, undecided", "notes_on_the_results": {"notes": ["Its formation energy is from hcp Gd (space group P6_3/mmc, antiferromagnetic in vdW-DF-cx, unlike the real metal), hcp Sc (space group P6_3/mmc) and orthorhombic S₈ (space group Fddd)."]}}, {"method": "vdW-DF2", "program": "VASP 6.6.1", "values": {"formation energy": -2.199}, "volume_above_measured_percent": 8.7, "magnetic_order": "antiferromagnetic, undecided", "notes_on_the_results": {"notes": ["Its formation energy is from hcp Gd (space group P6_3/mmc, antiferromagnetic in vdW-DF2, unlike the real metal), hcp Sc (space group P6_3/mmc) and orthorhombic S₈ (space group Fddd)."]}}, {"method": "vdW-DF3-opt2", "program": "VASP 6.6.1", "values": {"formation energy": -2.145}, "volume_above_measured_percent": -0.7, "magnetic_order": "antiferromagnetic, undecided", "notes_on_the_results": {"notes": ["Its formation energy is from hcp Gd (space group P6_3/mmc, antiferromagnetic in vdW-DF3-opt2, unlike the real metal), hcp Sc (space group P6_3/mmc) and orthorhombic S₈ (space group Fddd)."]}}], "meta-GGAs": [{"method": "LAK", "program": "VASP 6.6.1", "values": {"formation energy": -2.252}, "volume_above_measured_percent": 4.7, "magnetic_order": "antiferromagnetic, undecided", "notes_on_the_results": {"notes": ["Its formation energy is from ferromagnetic hcp Gd (space group P6_3/mmc), hcp Sc (space group P6_3/mmc, ferromagnetic in LAK, unlike the real metal) and orthorhombic S₈ (space group Fddd)."]}}, {"method": "r²SCAN", "program": "our DFT code", "values": {"formation energy": -2.285, "cohesive energy": 5.67}, "volume_above_measured_percent": 1.6, "magnetic_order": "antiferromagnetic, undecided", "vCPU_hours": 2.4, "longest_run": "Our DFT code, r²SCAN single point with band energies (20 atoms, 96 k-points, bands at 4 k-points, spin-polarised): 91 s on 16 vCPUs (Intel Xeon)", "notes_on_the_results": {"notes": ["Its formation energy is from ferromagnetic hcp Gd (space group P6_3/mmc), hcp Sc (space group P6_3/mmc, ferromagnetic in r²SCAN, unlike the real metal; the moments lower it by about 40 meV per atom) and orthorhombic S₈ (space group Fddd)."]}}, {"method": "r²SCAN", "program": "VASP 6.6.1", "values": {"formation energy": -2.291, "cohesive energy": 5.66}, "volume_above_measured_percent": 1.5, "magnetic_order": "antiferromagnetic, undecided", "notes_on_the_results": {"notes": ["Its formation energy is from ferromagnetic hcp Gd (space group P6_3/mmc), hcp Sc (space group P6_3/mmc, ferromagnetic in r²SCAN, unlike the real metal; the moments lower it by about 40 meV per atom) and orthorhombic S₈ (space group Fddd)."]}}, {"method": "r²SCAN", "program": "ABINIT 10.8.3", "values": {"formation energy": -2.284}, "volume_above_measured_percent": 2.0, "magnetic_order": "antiferromagnetic, undecided", "notes_on_the_results": {"notes": ["Its formation energy is from ferromagnetic hcp Gd (space group P6_3/mmc), hcp Sc (space group P6_3/mmc, ferromagnetic in r²SCAN, unlike the real metal; the moments lower it by about 40 meV per atom) and orthorhombic S₈ (space group Fddd)."]}}, {"method": "r²SCAN+D3", "program": "our DFT code", "values": {"formation energy": -2.325}, "volume_above_measured_percent": -0.2, "magnetic_order": "antiferromagnetic, undecided", "vCPU_hours": 2.2, "longest_run": "Our DFT code, r²SCAN+D3 single point (20 atoms, 3×3×3 k-mesh, spin-polarised, light settings): 58 s on 4 vCPUs (Intel Xeon)", "notes_on_the_results": {"notes": ["Its formation energy is from ferromagnetic hcp Gd (space group P6_3/mmc), hcp Sc (space group P6_3/mmc, ferromagnetic in r²SCAN+D3, unlike the real metal; the moments lower it by about 40 meV per atom) and orthorhombic S₈ (space group Fddd)."]}}, {"method": "r²SCAN+D4", "program": "our DFT code", "values": {"formation energy": -2.319}, "volume_above_measured_percent": 0.4, "magnetic_order": "antiferromagnetic, undecided", "vCPU_hours": 2.9, "longest_run": "Our DFT code, r²SCAN+D4 single point with band energies (20 atoms, 96 k-points, bands at 4 k-points, spin-polarised): 95 s on 16 vCPUs (Intel Xeon)", "notes_on_the_results": {"notes": ["Its formation energy is from ferromagnetic hcp Gd (space group P6_3/mmc), hcp Sc (space group P6_3/mmc, ferromagnetic in r²SCAN+D4, unlike the real metal; the moments lower it by about 40 meV per atom) and orthorhombic S₈ (space group Fddd)."]}}, {"method": "r²SCAN+rVV10", "program": "our DFT code", "values": {"formation energy": -2.313, "cohesive energy": 5.86}, "volume_above_measured_percent": 0.3, "magnetic_order": "antiferromagnetic, undecided", "vCPU_hours": 2.7, "longest_run": "Our DFT code, r²SCAN+rVV10 single point (20 atoms, 96 k-points, spin-polarised): 1.8 min on 16 vCPUs (Intel Xeon)", "notes_on_the_results": {"notes": ["Its formation energy is from ferromagnetic hcp Gd (space group P6_3/mmc), hcp Sc (space group P6_3/mmc, ferromagnetic in r²SCAN+rVV10, unlike the real metal; the moments lower it by about 40 meV per atom) and orthorhombic S₈ (space group Fddd)."]}}], "hybrid functionals": [{"method": "B3LYP", "program": "our DFT code", "values": {"formation energy": -2.29}, "volume_above_measured_percent": 5.6, "magnetic_order": "antiferromagnetic, undecided", "vCPU_hours": 9.8, "longest_run": "Our DFT code, B3LYP relaxation (20 atoms, 18 k-points, spin-polarised, 6 steps): 12 min on 16 vCPUs (Intel Xeon)", "notes_on_the_results": {"notes": ["Its formation energy is from ferromagnetic hcp Gd (space group P6_3/mmc), hcp Sc (space group P6_3/mmc, ferromagnetic in the lowest state that our search found in B3LYP, unlike the real metal) and orthorhombic S₈ (space group Fddd)."]}}, {"method": "HSE06", "program": "our DFT code", "values": {"formation energy": -2.22}, "volume_above_measured_percent": 1.4, "magnetic_order": "antiferromagnetic, undecided", "vCPU_hours": 9.0, "longest_run": "Our DFT code, HSE06 relaxation (20 atoms, 18 k-points, spin-polarised, 4 steps): 4.3 min on 16 vCPUs (Intel Xeon)", "notes_on_the_results": {"notes": ["Its formation energy is from ferromagnetic hcp Gd (space group P6_3/mmc), hcp Sc (space group P6_3/mmc, ferromagnetic in the lowest state that our search found in HSE06, unlike the real metal; the moments lower it by about 60 meV per atom) and orthorhombic S₈ (space group Fddd)."]}}, {"method": "HSE06+D3", "program": "our DFT code", "values": {"formation energy": -2.334}, "volume_above_measured_percent": -3.3, "magnetic_order": "antiferromagnetic, undecided", "vCPU_hours": 8.8, "longest_run": "Our DFT code, HSE06+D3 single point (20 atoms, 18 k-points, spin-polarised): 7.4 min on 16 vCPUs (Intel Xeon)", "notes_on_the_results": {"notes": ["Its formation energy is from ferromagnetic hcp Gd (space group P6_3/mmc), hcp Sc (space group P6_3/mmc, ferromagnetic in the lowest state that our search found in HSE06+D3, unlike the real metal; the moments lower it by about 60 meV per atom) and orthorhombic S₈ (space group Fddd)."]}}, {"method": "HSEsol", "program": "our DFT code", "values": {"formation energy": -2.27}, "volume_above_measured_percent": -1.6, "magnetic_order": "antiferromagnetic, undecided", "vCPU_hours": 27, "longest_run": "Our DFT code, HSEsol relaxation (20 atoms, 18 k-points, spin-polarised, 6 steps): 35 min on 16 vCPUs (Intel Xeon)", "notes_on_the_results": {"notes": ["Its formation energy is from ferromagnetic hcp Gd (space group P6_3/mmc), hcp Sc (space group P6_3/mmc, ferromagnetic in the lowest state that our search found in HSEsol, unlike the real metal) and orthorhombic S₈ (space group Fddd)."]}}, {"method": "PBE0", "program": "our DFT code", "values": {"formation energy": -2.233}, "volume_above_measured_percent": 1.3, "magnetic_order": "antiferromagnetic, undecided", "vCPU_hours": 9.8, "longest_run": "Our DFT code, PBE0 single point (20 atoms, 18 k-points, spin-polarised): 8.8 min on 16 vCPUs (Intel Xeon)", "notes_on_the_results": {"notes": ["Its formation energy is from ferromagnetic hcp Gd (space group P6_3/mmc), hcp Sc (space group P6_3/mmc, ferromagnetic in the lowest state that our search found in PBE0, unlike the real metal) and orthorhombic S₈ (space group Fddd)."]}}, {"method": "r²SCAN0", "program": "our DFT code", "values": {"formation energy": -2.389}, "volume_above_measured_percent": 1.4, "magnetic_order": "antiferromagnetic, undecided", "vCPU_hours": 13, "longest_run": "Our DFT code, r²SCAN0 single point (20 atoms, 18 k-points, spin-polarised): 12 min on 16 vCPUs (Intel Xeon)", "notes_on_the_results": {"notes": ["Its formation energy is from hcp Gd (space group P6_3/mmc, antiferromagnetic in the lowest state that our search found in r²SCAN0, unlike the real metal), hcp Sc (space group P6_3/mmc, ferromagnetic in the lowest state that our search found in r²SCAN0, unlike the real metal) and orthorhombic S₈ (space group Fddd)."]}}, {"method": "r²SCANh", "program": "our DFT code", "values": {"formation energy": -2.328}, "volume_above_measured_percent": 1.5, "magnetic_order": "antiferromagnetic, undecided", "vCPU_hours": 9.3, "longest_run": "Our DFT code, r²SCANh single point (20 atoms, 18 k-points, spin-polarised): 10 min on 16 vCPUs (Intel Xeon)", "notes_on_the_results": {"notes": ["Its formation energy is from ferromagnetic hcp Gd (space group P6_3/mmc), hcp Sc (space group P6_3/mmc, ferromagnetic in the lowest state that our search found in r²SCANh, unlike the real metal; the moments lower it by about 75 meV per atom) and orthorhombic S₈ (space group Fddd)."]}}]}, "without_a_value": [{"methods": ["AM05 in VASP"], "why": "It ran, and gave no value of this that we count. Its report says: Elemental S couldn't be calculated in AM05, so there is no formation energy."}, {"methods": ["SCAN in VASP"], "why": "Our set-up doesn't run it."}, {"methods": ["revTPSS in VASP"], "why": "Our set-up doesn't run it."}, {"methods": ["MS2 in VASP"], "why": "Our set-up doesn't run it."}, {"methods": ["r²SCAN-L in VASP"], "why": "Our set-up doesn't run it."}, {"methods": ["OFR2 in VASP"], "why": "Our set-up doesn't run it."}]}